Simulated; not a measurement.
{"formula": "CeNpN3", "space_group": "Pnma", "property": "magnetic ground state among collinear orders", "method": {"name": "r²SCAN", "program": "dft", "known_error": "On compounds of Ce, Yb and the actinides in our tests, it told rightly whether a magnet has a net moment or is an antiferromagnet in 29 of 41, and gave moments to 30 of 43 that have no magnetic order."}, "notes": ["The moments are spins alone, and a site's is that within a sphere whose radius is about 0.4 of its atom's shortest bond.", "A label such as N1 counts that element's sites, in the structure's order.", "The values with spin–orbit coupling rest on a further run, with no atom moved and the spins started along c. All the others leave it out. A small change in Ce's spin doesn't show that the coupling matters little.", "The polarisation is averaged over about 0.1 eV.", "r²SCAN leaves the 4f electron of trivalent Ce at the Fermi level, which can make an insulator a metal. A partly filled 4f shell has several states in r²SCAN, and a calculation can end in one that is up to 0.1 eV per atom above the lowest.", "A partly filled 5f shell has several states in r²SCAN, and a calculation can end in one that is up to 0.1 eV per atom above the lowest, with another gap and another ranking of the magnetic orders. In our tests, r²SCAN's volumes for metals with moments on uranium, plutonium or americium ran from 6% too small to 15% too large.", "The moments on neptunium are the spins alone, without the orbital moment, which opposes the spin and is usually as large or larger. The real moments on neptunium, and their order, may be quite different, and in many such metals they vanish.", "r²SCAN can give a metal moments that are too large, or that the real one lacks, and can choose the wrong order.", "The moment on Ce is the spin alone, without the orbital moment, which opposes the spin and is usually larger."], "caution": "Some of these results are doubtful; see the notes after them.", "structure": {"cell": {"a": 5.984, "b": 8.354, "c": 5.826}, "sites": [["Ce", "4c", 0.0489, 0.25, 0.4905], ["Np", "4a", 0, 0, 0], ["N", "4c", 0.4659, 0.25, 0.6061], ["N", "8d", 0.1913, 0.5538, 0.715]], "relaxed_in": "r²SCAN", "starting_structure": "a calculated one from the Alexandria database"}, "values": {"magnetic_order": "ferromagnetic", "kind_of_order_is_decided_in_this_method": true, "net_moment_μB_per_formula_unit": 2.0, "magnetisation_T": 0.32, "site_moments_μB": {"Ce": 0.75, "Np": 1.2, "N1": -0.12, "N2": -0.11}, "spin_polarisation_at_fermi_level_percent": 100, "whole_band_gap_of_the_insulating_spin_eV": 1.72, "with_spin_orbit": {"sizes_of_spin_moments_μB": {"Ce": 0.71, "Np": 1.1}, "net_spin_moment_μB_per_formula_unit": 1.9}, "without_it_on_the_same_k_points": {"sizes_of_spin_moments_μB": {"Ce": 0.75, "Np": 1.2}, "net_spin_moment_μB_per_formula_unit": 2.0}, "list_of_orders": [{"order": "parallel spins", "energy_meV_per_magnetic_atom": 0}, {"order": "spins opposed in 1/3 of the Np–Np pairs at 4.18 Å, half of the Ce–Ce pairs at 4.10 Å and none at 4.22 Å", "energy_meV_per_magnetic_atom": 7.5}, {"order": "spins opposed in 2/3 of the Np–Np pairs at 4.18 Å, all of the Ce–Ce pairs at 4.10 Å and none at 4.22 Å", "energy_meV_per_magnetic_atom": 9.0}, {"order": "spins opposed in all of the Np–Np pairs at 4.18 Å, all of the Ce–Ce pairs at 4.10 Å and none at 4.22 Å", "energy_meV_per_magnetic_atom": 9.3}, {"order": "Ce opposed to Np", "energy_meV_per_magnetic_atom": 29}]}, "ground_state": {"method": "r²SCAN", "program": "dft", "energy_above_hull_meV_per_atom": 7}, "notes_on_the_results": {"notes": ["By their coarse meshes of k-points, the list's energies can be several meV off.", "The pairs of Np spins that N bridges at over 140° are Np–N–Np at 4.18 Å (145 to 148°).", "This is the lowest state found from 14 collinear starts. The list's distances and energies, per Ce or Np atom, are from rougher runs with fewer k-points, on the structure relaxed from parallel spins. With the two compared states relaxed and with the full k-points, the best other state (spins opposed in all of the Np–Np pairs at 4.18 Å, all of Ce–Ce at 4.10 Å and none at 4.22 Å) lies 5.8 meV per Ce or Np atom higher. The list leaves out further states, from +9.7 up.", "It is a half-metal, with its gap in the minority spin. DFT can miss strong correlation in the 5f bands of neptunium, so the real states at the Fermi level may be quite different.", "Spin–orbit coupling takes the ground state's density of states at the Fermi level from 0.46 to 0.58 per eV per atom."]}}